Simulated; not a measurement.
{"formula": "Tl2Ag2PaSe4", "space_group": "C2/m", "property": "magnetic ground state among collinear orders", "method": {"name": "r²SCAN+rVV10", "program": "dft", "known_error": "On compounds of Ce, Yb and the actinides in our tests, it told rightly whether a magnet has a net moment or is an antiferromagnet in 29 of 41, and gave moments to 30 of 43 that have no magnetic order. Its competing phases and elements may have used any of our builds. Put on one zero, their energies agreed within 0.13 meV per atom in nine of ten, but about one magnetic run in fifty ended in another state."}, "notes": ["The moments are spins alone, and a site's is that within a sphere whose radius is about 0.4 of its atom's shortest bond.", "The values with spin–orbit coupling rest on a further run, with no atom moved and the spins started along c. All the others leave it out.", "Few compounds of Pa have been made, so a missing competing phase is likelier than usual.", "A partly filled 5f shell has several states in r²SCAN, and a calculation can end in one that is up to 0.1 eV per atom above the lowest, with another gap and another ranking of the magnetic orders.", "The moments on protactinium are the spins alone, without the orbital moment, which opposes the spin and is usually as large or larger. The real moments on protactinium, and their order, may be quite different, or they may vanish.", "The fillings of the 5f orbitals in these states weren't compared, so some of the difference between them may not be a coupling of the spins.", "r²SCAN puts the filled 5f levels of protactinium too high and the empty ones too low, so the real gap may be much wider than r²SCAN's.", "The ground state's band edges weren't searched for again with spin–orbit coupling, so its gap with that may be too wide. The ground state's two gaps alone don't show whether spin–orbit coupling has inverted the bands.", "With spin–orbit coupling a gap in r²SCAN+rVV10 is usually too narrow, unless the bands are inverted, so it needn't be nearer the real one than the gap without."], "caution": "Some of these results are doubtful; see the notes after them.", "structure": {"cell": {"a": 14.455, "b": 4.286, "c": 9.461, "beta": 126.67}, "sites": [["Tl", "4i", 0.3721, 0, 0.2957], ["Ag", "4i", 0.3079, 0, 0.6265], ["Pa", "2a", 0, 0, 0], ["Se", "4i", 0.0725, 0, 0.3575], ["Se", "4i", 0.3445, 0, 0.9378]], "relaxed_in": "r²SCAN+rVV10", "starting_structure": "a calculated one, made by putting other elements into a structure from the Materials Project or the Crystallography Open Database and relaxing it with the learned potential PET-OMat"}, "values": {"magnetic_order": "antiferromagnetic", "kind_of_order_is_decided_in_this_method": true, "net_moment_μB_per_formula_unit": 0.0, "site_moments_μB": {"Pa": [0.99, -0.99]}, "with_spin_orbit": {"sizes_of_spin_moments_μB": {"Pa": 0.9}}, "without_it_on_the_same_k_points": {"sizes_of_spin_moments_μB": {"Pa": 0.99}}, "list_of_orders": [{"order": "the ground state's order (spins opposed in all of the Pa–Pa pairs at 4.21 Å, half at 7.63 Å and half at 8.00 Å)", "energy_meV_per_magnetic_atom": -61}, {"order": "spins opposed in none of the Pa–Pa pairs at 4.21 Å, all at 7.63 Å and all at 8.00 Å", "energy_meV_per_magnetic_atom": 0.0}, {"order": "parallel spins", "energy_meV_per_magnetic_atom": 0}, {"order": "spins opposed in none of the Pa–Pa pairs at 4.21 Å, all at 7.63 Å and none at 8.00 Å", "energy_meV_per_magnetic_atom": 1.9}]}, "ground_state": {"method": "r²SCAN+rVV10", "program": "dft", "energy_above_hull_meV_per_atom": 0}, "notes_on_the_results": {"notes": ["By their coarse meshes of k-points, the list's energies can be several meV off.", "Spins are opposed in all of the Pa–Pa pairs at 4.29 Å. The spins form alternating (1 1 −1) layers, 3.9 Å apart.", "This is the lowest state found from six collinear starts. The list's distances and energies, per Pa, are from rougher runs with fewer k-points, on the structure relaxed from parallel spins. With the two compared states relaxed and with the full k-points, this state lies 80 meV per Pa below parallel spins. The list leaves out further states, from +2.5 up. In the list, the states at 0.0, 0 and +1.9 are metals."]}}